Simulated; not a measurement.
{"formula": "CeRu2Si2", "space_group": "I4/mmm", "property": "relaxed structure and ground state", "method": {"name": "BEEF-vdW", "program": "VASP 6.6.1", "in_general": "The crystal is relaxed with density functional theory in VASP, a plane-wave PAW code, using BEEF-vdW, a nonlocal van der Waals functional that was trained on molecules, solids and surfaces, with spin. DFT starts from a learned potential's guess (PET-MAD or PET-OMat) where that lies near the starting structure, and from the starting structure too where the guess goes far. A few collinear magnetic orders are tried wherever a moment survives, and the relaxation keeps the starting symmetry unless such an order lowers it. All this is at 0 K, for perfectly ordered crystals, without zero-point energy, spin–orbit coupling or a Hubbard U. VASP gives the energies, forces and stresses, and our own optimiser moves the atoms and the cell, with the stress corrected for the finite cutoff."}, "notes": ["Ce's 4f electrons are in the valence. Functionals often place such levels poorly, and we haven't tested BEEF-vdW on them."], "values": {"volume_Å3_per_atom": 17.22, "density_g_per_cm3": 7.68, "formation_energy_eV_per_atom": -0.853, "band_gap_eV": 0.0, "magnetic_order": "none"}, "structure": {"cell": {"a": 4.211, "c": 9.712}, "sites": [["Ce", "2a", 0, 0, 0], ["Ru", "4d", 0, 0.5, 0.25], ["Si", "4e", 0, 0, 0.3682]], "relaxed_in": "BEEF-vdW", "starting_structure": "a measured one from the Crystallography Open Database", "before_relaxation": {"space_group": "I4/mmm", "cell": {"a": 4.185, "c": 9.794}, "sites": [["Ce", "2a", 0, 0, 0], ["Ru", "4d", 0, 0.5, 0.25], ["Si", "4e", 0, 0, 0.3684]]}}, "measured": ["Measured at an unlisted temperature: a = 4.185 Å and c = 9.794 Å (Lejay et al., Journal of Crystal Growth 130, 238, 1993; COD 1527725). The relaxed volume is 0.4% larger. In the measured cell, the relaxed fractional coordinates put every atom within 0.01 Å of its measured place."], "notes_on_the_results": {"notes": ["Relaxed CeRu₂Si₂: space group I4/mmm, 5 atoms in the primitive cell, 17.22 Å³ per atom, 7.68 g/cm³", "Neighbours: Ce has 8 Ru at 3.21 Å and 8 Si at 3.24 Å [2 more Si at 3.58 Å]. Ru has 4 Si at 2.40 Å, 4 Ru at 2.98 Å and 4 Ce at 3.21 Å. Si has 4 Ru at 2.40 Å, 1 Si at 2.56 Å and 4 Ce at 3.24 Å [1 more Ce at 3.58 Å].", "Formation energy: −0.853 eV per atom, from fcc Ce (space group Fm-3m), hcp Ru (space group P6_3/mmc) and Si (space group Fd-3m).", "Magnetism: no moments. No lower state came from starting with parallel or opposed spins.", "Band gap (BEEF-vdW): none, so it is a metal. The density of states at the Fermi level, averaged over about 0.1 eV, is 1.34 per eV per atom."]}, "run_times": {"this_calculation": ["VASP, BEEF-vdW single point, 9 runs: from 63 s (5 atoms, 512 k-points) to 5.2 min (10 atoms, 128 k-points, spin-polarised, light settings) on 16 vCPUs, summing to 26 min.", "The learned potential PET-OMat, finite-difference Hessian to precondition DFT's relaxation (5 atoms): 13 s on 4 vCPUs (AMD EPYC).", "VASP, BEEF-vdW relaxation (5 atoms, 245 k-points, 4 steps): 2.9 min on 16 vCPUs (AMD EPYC).", "VASP, BEEF-vdW single point with band energies (5 atoms, 512 k-points, bands at 128 k-points): 2.5 min on 16 vCPUs (AMD EPYC).", "Together these used 8.5 vCPU-hours."]}}